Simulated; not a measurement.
{"formula": "Sr2MnHfS5", "space_group": "Cmc2_1", "property": "orbital make-up of the electronic states", "method": {"name": "r²SCAN, with Löwdin's projections of the states", "program": "our DFT code", "known_error": "In our tests on 61 crystals, our DFT code and VASP agreed within 0.05 eV on a centre and 1 point on a share nine times in ten, but another choice of orbitals often changes a share by 10 to 60% of itself, and typically moves a centre by 0.1 eV, or by 0.3 for an early metal's d and 0.7 for a metal's p."}, "notes": ["Our DFT code projects the states on free atoms' orbitals, made orthogonal by Löwdin's method, and our own script averages over energy, so counts and shares are approximate.", "A shell's centre is the mean energy of the middle 80% of its filled states, over all its element's atoms, and its marks are the means around their 10% and 90% points. Its count includes its share of the bonds, so a formally empty shell has one too.", "Energies are from the valence-band top, and states are counted down to −12 eV, or −17 for Hf 5d and S 3p. A shell may have gaps between its marks, so its centre is a mean and needn't be a level. Weight in a distant band can pull a mark far out, and the centre too.", "The shares of the highest filled and the lowest empty state are means over any states that are degenerate with them. Those within 0.3 eV can differ, since a flatter band nearby can outweigh that state.", "The rest of the states lies in shells that aren't named, such as most elements' outer s, or in no orbital, as between the atoms. Most metals' empty p shells aren't projected on, so their neighbours' counts and shares take in part of that weight.", "The empty d shell of Sr is projected on for the shares, and not for the counts.", "The d shell of Sr is wide enough to take in part of the neighbours' states, so its weight in the filled states can be too high.", "These states are calculated without spin–orbit coupling, which would split Hf 5d.", "The remaining notes are on the crystal's structure and ground state.", "r²SCAN can choose the wrong magnetic order, or give one to a crystal that really has none."], "caution": "The crystal's structure or ground state is in some doubt; see the notes after the results.", "values": {"filled_shells": {"Mn 3d": {"electrons_per_atom": 5.3, "centre_eV": -2.15, "lower_mark_eV": -3.7, "upper_mark_eV": -0.2}, "Hf 5d": {"electrons_per_atom": 2.6, "centre_eV": null, "lower_mark_eV": null, "upper_mark_eV": -1.7}, "S 3p": {"electrons_per_atom": 5.1, "centre_eV": -2.37, "lower_mark_eV": -4.1, "upper_mark_eV": -0.8}}, "shares_within_0.3_eV_of_the_valence_band_top_percent": {"S 3p": 58, "Mn 3d": 33, "Sr 4d": 3, "Hf 5d": 2, "the rest": 4}, "shares_within_0.3_eV_of_the_conduction_band_bottom_percent": {"Hf 5d": 68, "Sr 4d": 10, "S 3p": 9, "Mn 3d": 2, "the rest": 12}, "shares_of_the_highest_filled_state_percent": {"S 3p": 65, "Mn 3d": 28, "Hf 5d": 2, "Sr 4d": 2, "the rest": 4}, "shares_of_the_lowest_empty_state_percent": {"Hf 5d": 65, "Sr 4d": 14, "S 3p": 6, "Mn 3d": 2, "the rest": 12}}, "structure": {"cell": {"a": 3.903, "b": 17.074, "c": 12.56}, "sites": [["Sr", "4a", 0, 0.1006, 0], ["Sr", "4a", 0, 0.1276, 0.3618], ["Mn", "4a", 0, 0.4412, 0.2281], ["Hf", "4a", 0, 0.2136, 0.6496], ["S", "4a", 0, 0.0641, 0.6208], ["S", "4a", 0, 0.2787, 0.0122], ["S", "4a", 0, 0.302, 0.286], ["S", "4a", 0, 0.3579, 0.6728], ["S", "4a", 0, 0.5009, 0.3945]], "relaxed_in": "r²SCAN", "starting_structure": "a calculated one from the Alexandria database"}, "ground_state": {"method": "r²SCAN", "program": "our DFT code", "energy_above_hull_meV_per_atom": 24, "magnetic_order": "antiferromagnetic"}, "notes_on_the_results": {"notes": ["Part of Hf 5d lies far down, among the s bands, which pull its lower mark down to −11.7 eV, and can pull its centre too, which comes out at −3.98 eV, so neither is given as a value.", "The remaining notes are on the crystal's structure and ground state.", "Without a U, the gap in r²SCAN of a compound with moments on an open d shell can be several times too narrow."]}, "run_times": {"this_property": ["Our DFT code, r²SCAN single point with density of states, 2 runs (36 atoms, 36 k-points, 280-point k-mesh for the density of states, spin-polarised): 17 to 18 min each on 16 vCPUs (AMD EPYC).", "Of these, the runs added for the analysis of the shells (methods run: r²SCAN) used 4.8 vCPU-hours.", "Of these, the runs added for the analysis of the band edges (methods run: r²SCAN) used 4.6 vCPU-hours.", "A calculation may also rest on runs that weren't added for it."]}}